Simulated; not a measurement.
{"formula": "Na5Ce3Te8", "space_group": "R-3m", "property": "electric field gradients and quadrupole couplings", "method": {"name": "r²SCAN+rVV10", "program": "dft", "known_error": "In our tests on 74 crystals, none a known magnet or with a U, 83 quadrupole couplings lay typically 10% from the measured ones, but small ones can be far off, and in four salts with nearly degenerate d orbitals Fe's Mössbauer splittings were mostly 1.6 to 3 times too large."}, "notes": ["The gradients are for atoms at rest. Vzz is the tensor's principal value of largest size. A coupling is the size of eQVzz/h, for the isotope's tabulated quadrupole moment Q (Stone, IAEA, INDC(NDS)-0833, 2021). A site's number counts its element's sites in the structure's order.", "Spin–orbit coupling is left out, which can move the gradients at and beside Ce and Te. In our tests it moved some heavy elements' by next to nothing, and Bi's in Bi₂Se₃ by over half.", "The remaining notes are on the crystal's structure and ground state.", "r²SCAN leaves the 4f electron of trivalent Ce at the Fermi level, which can make an insulator a metal. A partly filled 4f shell has several states in r²SCAN, and a calculation can end in one that is up to 0.1 eV per atom above the lowest.", "r²SCAN+rVV10 can give a metal moments that are too large, or that the real one lacks, and can choose the wrong order."], "caution": "Some of these results are doubtful; see the notes after them.", "values": {"sites": {"Na1": {"Vzz_1e21_V_per_m2": 0.1, "asymmetry": 0.2, "Vzz_axis": "at 52° to its shortest bond (to Te)", "isotope": "23Na", "quadrupole_coupling_size_MHz": 0.263, "highest_NQR_line_MHz": 0.132}, "Na2": {"Vzz_1e21_V_per_m2": -0.09, "asymmetry": 0.48, "Vzz_axis": "at 57° to its shortest bond (to Te)", "isotope": "23Na", "quadrupole_coupling_size_MHz": 0.23, "highest_NQR_line_MHz": 0.119}, "Na3": {"Vzz_1e21_V_per_m2": 0.08, "asymmetry": 0.71, "isotope": "23Na", "quadrupole_coupling_size_MHz": 0.211, "highest_NQR_line_MHz": 0.114}, "Ce": {"Vzz_1e21_V_per_m2": null}, "Te1": {"Vzz_1e21_V_per_m2": 1.83, "asymmetry": 0.49}, "Te2": {"Vzz_1e21_V_per_m2": -5.58, "asymmetry": 0.32}}}, "structure": {"cell": {"a": 9.029, "c": 21.942}, "sites": [["Na", "3a", 0, 0, 0], ["Na", "3b", 0, 0, 0.5], ["Na", "9d", 0.5, 0, 0.5], ["Ce", "9e", 0.5, 0, 0], ["Te", "6c", 0, 0, 0.2525], ["Te", "18h", 0.1622, 0.8378, 0.5878]], "relaxed_in": "r²SCAN+rVV10", "starting_structure": "a calculated one from the Alexandria database"}, "ground_state": {"method": "r²SCAN+rVV10", "program": "dft", "energy_above_hull_meV_per_atom": 41, "magnetic_order": "antiferromagnetic"}, "notes_on_the_results": {"notes": ["In 10²¹ V/m², Vzz comes out as +6.75 (asymmetry 0.02) at Ce. That isn't given as a value, since the f shell may be partly filled, and this calculation can't be relied on for which of its orbitals are filled.", "At Te1 and Te2, a coarser mesh of k-points may change the gradient by up to a quarter, or by 0.04 × 10²¹ V/m² where it is small.", "The gradients are those of the magnetic state, whose order, uneven filling of the orbitals or slight distortion can give a site a gradient or an asymmetry that the structure's symmetry forbids. Where it makes a site's atoms differ, the largest is given. Vzz runs from +0.059 to +0.084 at Na3, from +5.32 to +6.75 at Ce and from −5.58 to −4.05 at Te2. An NQR line leaves out the hyperfine field of that order, which would split it.", "The remaining notes are on the crystal's structure and ground state.", "In its magnetic order, a distortion shifts atoms by up to 0.03 Å, which is averaged out in the structure that is given."]}, "run_times": {"this_property": ["r²SCAN+rVV10 single point with electric field gradients, 2 runs (32 atoms, spin-polarised): 5.8 min (96 k-points) and 7.0 min (60 k-points) on 16 vCPUs."]}}